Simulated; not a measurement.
{"formula": "FeCl2F2", "space_group": "Cmmm", "property": "Bader charges", "method": {"name": "r²SCAN+U+rVV10 (U = 2.5 eV on Fe), with Bader's analysis of the density", "program": "our DFT code", "known_error": "In our tests on over 100 crystals, our DFT code's and VASP's mean charges of an element differed by 0.01 e in the median, and by about 0.3 e at most, in perchlorates, where our DFT code's match a calculation with all the electrons."}, "notes": ["A Bader charge is not an oxidation state: in a salt it's usually smaller, and in an alloy it also counts how the atoms share the space.", "Our own script averages the atoms' charges, and gives any maximum of the density on a bond between two like atoms of a non-metal or metalloid to those atoms.", "The remaining notes are on the crystal's structure and ground state.", "In our tests on five chlorides and bromides, the gap in r²SCAN with a U was up to 1.5 eV too narrow. We have tested no fluoride, whose gap may be several eV too narrow.", "r²SCAN+U+rVV10 can choose the wrong magnetic order, or give one to a crystal that really has none."], "caution": "The crystal's structure or ground state is in some doubt; see the notes after the results.", "structure": {"cell": {"a": 7.464, "b": 8.353, "c": 2.907}, "sites": [["Fe", "2a", 0, 0, 0], ["Cl", "4i", 0, 0.2872, 0], ["F", "4h", 0.171, 0, 0.5]], "relaxed_in": "r²SCAN+U+rVV10 (U = 2.5 eV on Fe)", "starting_structure": "a calculated one, made by putting other elements into a structure from the Materials Project or the Crystallography Open Database and relaxing it with the learned potential PET-OMat"}, "values": {"mean_charges_e": {"Fe": 1.98, "Cl": -0.27, "F": -0.72}, "mean_basin_volumes_Å3": {"Fe": 7.8, "Cl": 27.4, "F": 14.0}}, "ground_state": {"method": "r²SCAN+U+rVV10", "program": "our DFT code", "energy_above_hull_meV_per_atom": 196, "magnetic_order": "antiferromagnetic"}, "notes_on_the_results": {"notes": ["The remaining notes are on the crystal's structure and ground state.", "In its magnetic order, a distortion shifts atoms by up to 0.09 Å, which is averaged out in the structure that is given."]}, "run_times": {"this_property": ["Our DFT code, r²SCAN+U+rVV10 single point with Bader charges (20 atoms, 120 k-points, spin-polarised): 88 s on 16 vCPUs (Intel Xeon)."]}}